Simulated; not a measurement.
{"formula": "YSi2", "space_group": "P6/mmm", "property": "relaxed structure and ground state", "method": {"name": "revPBE", "program": "dft", "in_general": "The crystal is relaxed with density functional theory in a plane-wave PAW code, using revPBE, a GGA functional, with spin. DFT starts from a learned potential's guess (PET-MAD or PET-OMat) where that lies near the starting structure, and from the starting structure too where the guess goes far. A few collinear magnetic orders are tried wherever a moment survives, and the relaxation keeps the starting symmetry unless such an order lowers it. All this is at 0 K, for perfectly ordered crystals, without zero-point energy, spin–orbit coupling, a Hubbard U or long-range dispersion forces.", "caveats": ["The real crystal lacks some of its Si. This is the ideal structure, with none missing."]}, "values": {"volume_Å3_per_atom": 19.54, "density_g_per_cm3": 4.11, "formation_energy_eV_per_atom": -0.509, "band_gap_eV": 0.0, "magnetic_order": "none"}, "structure": {"cell": {"a": 4.123, "c": 3.983}, "sites": [["Y", "1a", 0, 0, 0], ["Si", "2d", "1/3", "2/3", 0.5]], "relaxed_in": "revPBE", "starting_structure": "a calculated one from the Materials Project", "before_relaxation": {"space_group": "P6/mmm", "cell": {"a": 4.075, "c": 3.99}, "sites": [["Y", "1a", 0, 0, 0], ["Si", "2d", "1/3", "2/3", 0.5]]}}, "notes_on_the_results": {"notes": ["Relaxed YSi₂: space group P6/mmm, 3 atoms in the primitive cell, 19.54 Å³ per atom, 4.11 g/cm³", "Neighbours: Y has 12 Si at 3.10 Å. Si has 3 Si at 2.38 Å and 6 Y at 3.10 Å. The shortest Y–Y distance is 3.98 Å.", "Formation energy: −0.509 eV per atom, from hcp Y (space group P6_3/mmc) and Si (space group Fd-3m).", "Magnetism: no moments. No lower state came from starting with parallel or opposed spins.", "Band gap (revPBE): none, so it is a metal. The density of states at the Fermi level, averaged over about 0.1 eV, is 0.68 per eV per atom."]}, "run_times": {"this_calculation": ["revPBE single point, 11 runs: from 3 s (3 atoms, 6×6×6 k-mesh, spin-polarised) to 4 s (6 atoms, 450 k-points, spin-polarised, light settings) on 4 vCPUs (AMD EPYC), summing to 36 s.", "revPBE relaxation, 2 runs (3 atoms): 4 s (810 k-points, 5 steps) and 7 s (4,352 k-points, 6 steps) on 4 vCPUs (AMD EPYC).", "revPBE single point with band energies (3 atoms, 10×10×10 k-mesh, bands at 288 k-points): 4 s on 4 vCPUs (AMD EPYC).", "Together these used 3.4 vCPU-minutes."]}}